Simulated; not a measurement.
{"formula": "CaZrO3", "space_group": "Pm-3m", "property": "relaxed structure and ground state", "method": {"name": "vdW-DF-cx", "program": "VASP 6.6.1", "in_general": "The crystal is relaxed with density functional theory in VASP, a plane-wave PAW code, using vdW-DF-cx, a nonlocal van der Waals functional, with spin. DFT starts from a learned potential's guess (PET-MAD or PET-OMat) where that lies near the starting structure, and from the starting structure too where the guess goes far. A few collinear magnetic orders are tried wherever a moment survives, and the relaxation keeps the starting symmetry unless such an order lowers it. All this is at 0 K, for perfectly ordered crystals, without zero-point energy, spin–orbit coupling or a Hubbard U. VASP gives the energies, forces and stresses, and our own optimiser moves the atoms and the cell, with the stress corrected for the finite cutoff."}, "structure": {"cell": {"a": 4.106}, "sites": [["Ca", "1a", 0, 0, 0], ["Zr", "1b", 0.5, 0.5, 0.5], ["O", "3c", 0, 0.5, 0.5]], "relaxed_in": "vdW-DF-cx", "starting_structure": "a calculated one from the Materials Project", "before_relaxation": {"space_group": "Pm-3m", "cell": {"a": 4.137}, "sites": [["Ca", "1a", 0, 0, 0], ["Zr", "1b", 0.5, 0.5, 0.5], ["O", "3c", 0, 0.5, 0.5]]}}, "values": {"volume_Å3_per_atom": 13.85, "density_g_per_cm3": 4.3, "formation_energy_eV_per_atom": -3.262, "band_gap_eV": 3.35, "least_direct_gap_eV": 3.64, "magnetic_order": "none"}, "notes_on_the_results": {"notes": ["Relaxed CaZrO₃: space group Pm-3m, 5 atoms in the primitive cell, 13.85 Å³ per atom, 4.30 g/cm³", "Neighbours: Ca has 12 O at 2.90 Å [CaO₁₂ cuboctahedron]. Zr has 6 O at 2.05 Å [ZrO₆ octahedron]. O has 2 Zr at 2.05 Å (180° apart) and 4 Ca at 2.90 Å. The shortest Ca–Zr distance is 3.56 Å.", "Formation energy: −3.262 eV per atom, from fcc Ca (space group Fm-3m), hcp Zr (space group P6_3/mmc) and O₂ molecules.", "Magnetism: no moments survive from a start with parallel spins.", "Band gap (vdW-DF-cx): 3.35 eV, indirect, from R to Γ. The least direct gap is 3.64 eV, at Γ."], "on_the_method": {"caveats": ["At room temperature the crystal is orthorhombic, so a measurement may be of that form and not of this one."]}}, "run_times": {"this_calculation": ["The learned potential PET-MAD, first guess at the structure, which DFT may not use (5 atoms): 21 s on 4 vCPUs (AMD EPYC).", "VASP, vdW-DF-cx single point, 2 runs (5 atoms): 15 s (5×5×5 k-mesh, spin-polarised, light settings) and 22 s (250 k-points) on 16 vCPUs (AMD EPYC).", "The learned potential PET-OMat, finite-difference Hessian to precondition DFT's relaxation (5 atoms): 8 s on 4 vCPUs (Intel Xeon).", "VASP, vdW-DF-cx relaxation (5 atoms, 5×5×5 k-mesh, 3 steps): 29 s on 16 vCPUs (AMD EPYC).", "VASP, vdW-DF-cx single point with band energies (5 atoms, 128 k-points, bands at 52 k-points): 41 s on 16 vCPUs (AMD EPYC).", "Together these used 30 vCPU-minutes."]}}